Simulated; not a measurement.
{"formula": "LiCa3SbO6", "space_group": "R-3c", "property": "Seebeck coefficient against doping and temperature", "of": {"carriers": "holes"}, "method": {"name": "Boltzmann equation at a constant relaxation time, on HSE06's bands with spin–orbit coupling, as our own script fitted them to its levels and r²SCAN's", "program": "The DFT code and BoltzTraP2 26.3.1", "known_error": "In our only tests with gaps over 1 eV in r²SCAN, on three oxides and TiCoSb, whose gaps reach 2.2 eV, it fell short of all 14 measured coefficients, typically by a third."}, "notes": ["BoltzTraP2 interpolated the bands from 128 k-points that symmetry leaves distinct, and misses further points near the edges by about 4 meV.", "Each mass is that of one parabolic band with as many holes and the same conductivity or Seebeck coefficient.", "The values without an axis are for grains of all orientations side by side.", "While one sign of carrier conducts, the coefficient depends on how the relaxation time changes with energy, and not on its length. The second set of values has scattering in proportion to the density of states, which in doped crystals missed measurements by more, nearly always falling short, and sometimes had the wrong sign.", "Doping only moves the Fermi level in the static crystal's bands, which is crude at 10²¹ per cm³. Phonon drag and polarons are left out, and whether the crystal can be so doped or so heated isn't calculated.", "The remaining notes are on the crystal's structure and ground state.", "The gap in r²SCAN is typically 20 to 30% too narrow, by our tests."], "caution": "Some of these results are doubtful; see the notes after them.", "structure": {"cell": {"a": 9.387, "c": 10.824}, "sites": [["Li", "6a", 0, 0, 0.25], ["Ca", "18e", 0.3458, 0, 0.25], ["Sb", "6b", 0, 0, 0], ["O", "36f", 0.0332, 0.1864, 0.3945]], "relaxed_in": "r²SCAN", "starting_structure": "a calculated one from the Materials Cloud three-dimensional crystals database, as copied in the data set Massive Atomic Diversity"}, "values": {"net_doping_per_cm3": [1e+18, 1e+19, 1e+20, 1e+21], "seebeck_coefficient_microvolt_per_K": {"300 K": [760, 562, 365, 178], "600 K": [835, 637, 439, 242], "900 K": [868, 670, 472, 274]}, "seebeck_coefficient_with_scattering_by_density_of_states_microvolt_per_K": {"300 K": [695, 497, 302, 127], "600 K": [796, 598, 401, 210], "900 K": [846, 647, 449, 254]}, "seebeck_coefficient_by_axis_microvolt_per_K": {"a": {"300 K": [766, 568, 371, 182], "600 K": [833, 635, 436, 239], "900 K": [864, 666, 467, 269]}, "c": {"300 K": [750, 552, 356, 172], "600 K": [839, 641, 443, 248], "900 K": [876, 678, 479, 282]}}, "conductivity_over_relaxation_time_1e18_per_ohm_m_s": {"300 K": [0.0081, 0.081, 0.8, 7.3], "600 K": [0.0059, 0.059, 0.58, 5.6], "900 K": [0.0047, 0.047, 0.47, 4.5]}, "conductivity_over_relaxation_time_by_axis_1e18_per_ohm_m_s": {"a": {"300 K": [0.0078, 0.078, 0.77, 7.2], "600 K": [0.0057, 0.057, 0.57, 5.4], "900 K": [0.0045, 0.045, 0.45, 4.3]}, "c": {"300 K": [0.0087, 0.087, 0.85, 7.5], "600 K": [0.0061, 0.061, 0.61, 5.8], "900 K": [0.005, 0.05, 0.5, 4.9]}}, "fermi_level_below_the_valence_band_top_eV": {"300 K": [-0.17, -0.11, -0.05, 0.02], "600 K": [-0.39, -0.27, -0.16, -0.03], "900 K": [-0.64, -0.46, -0.28, -0.1]}, "conductivity_mass_in_electron_masses": {"300 K": [3.5, 3.5, 3.5, 3.9], "600 K": [4.8, 4.8, 4.8, 5.1], "900 K": [6.0, 6.0, 6.0, 6.3]}, "seebeck_mass_in_electron_masses": {"300 K": [7.9, 7.9, 7.9, 7.9], "600 K": [7.0, 7.0, 7.0, 6.9], "900 K": [6.1, 6.1, 6.1, 5.9]}, "highest_power_factor_over_relaxation_time_1e10_W_per_m_K2_s": {"300 K": 23, "600 K": 33, "900 K": 34}, "doping_at_that_power_factor_per_cm3": {"300 K": 1e+21, "600 K": 1e+21, "900 K": 1e+21}, "seebeck_coefficient_at_that_power_factor_microvolt_per_K": {"300 K": 178, "600 K": 242, "900 K": 274}, "gap_of_these_bands_eV": 5.48}, "ground_state": {"method": "r²SCAN", "program": "dft", "energy_above_hull_meV_per_atom": 0, "magnetic_order": "none"}, "notes_on_the_results": {"notes": ["The bands are r²SCAN's, corrected by a fit to HSE06's own levels at 36 k-points. Near the edges the fit misses a point that is left out of it by about 2 meV, on average.", "The bands have a gap of 5.48 eV, against a gap of 4.47 eV in r²SCAN with spin–orbit coupling.", "Within 0.3 eV of their top, the valence bands have maxima at the zone-boundary point k = (0.5, 0.5, 0) (3 valleys), at the zone-boundary point k = (0, 1, 0.5) (one valley, shared by 2 bands, 0.01 eV lower), at a point near k = (0, 0.2, 1.05) (6 valleys, 0.06 eV lower), at a point near k = (0, 0, 1) (2 valleys, 0.09 eV lower) and further off at other points. Here k is in the reciprocal axes of the conventional cell. Valleys with a barrier of under 15 meV between them count as one.", "The highest power factor is sought among the dopings of 10¹⁷ to 10²¹ per cm³ that give the coefficient the carriers' own sign, and leave the Fermi level within 0.5 eV of the gap. At 300, 600 and 900 K it is still rising at one of those limits."]}, "run_times": {"this_property": ["r²SCAN+SOC single point with band energies, 6 runs (22 atoms, 54 k-points): from 15 s (bands at 6 k-points) to 51 s (bands at 58 k-points) on 16 vCPUs (AMD EPYC), summing to 3.0 min.", "Gaussian-process model of a hybrid's correction to the bands, 3 runs: 1 to 2 s each on 4 vCPUs (AMD EPYC), summing to 4 s.", "HSE06+SOC single point with band energies, 5 runs (22 atoms, 3×3×3 k-mesh, bands at 6 k-points, light settings): 94 s to 1.8 min each on 32 vCPUs (AMD EPYC), summing to 8.2 min.", "BoltzTraP2, band interpolation and Boltzmann transport (22 atoms, 17 bands, 128 irreducible k-points): 6 s on 4 vCPUs (AMD EPYC).", "BoltzTraP2, band interpolation and search for valleys (22 atoms, 17 bands, 128 irreducible k-points): 3 s on 4 vCPUs (AMD EPYC).", "Together these used 5.2 vCPU-hours."]}}